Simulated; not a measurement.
{"formula": "GdOF", "space_group": "R-3m", "property": "magnetic ordering temperature, exchange couplings and magnons", "method": {"name": "r²SCAN fit to collinear orders' energies, with a classical Monte Carlo", "program": "The DFT code and UppASD 6.0.2", "known_error": "Our tests had too few crystals with such spins to give its error."}, "notes": ["These values belong to the calculated collinear order, which may well not be the real one, and another order would have others.", "The couplings are from the energies of collinear orders, with the relaxed crystal held. 16 runs were made, in cells of up to 24 atoms. The k-meshes have 30 to 108 points.", "The model leaves out anisotropy, which can hold a collinear order against a small gain.", "The Curie–Weiss temperature is much rougher than an ordering temperature, and can have the wrong sign where couplings compete.", "A coupling's neighbours are the number of such pairs that an atom of its first site has, on average.", "With the same couplings, quantum spins S would have mean-field and Curie–Weiss temperatures (S + 1)/S times as large as these classical ones.", "The model leaves out the spins' dipolar energy, which matters where they order at a few kelvin.", "The remaining notes are on the crystal's structure and ground state.", "The gap in r²SCAN is typically 20 to 30% too narrow, by our tests.", "r²SCAN can choose the wrong magnetic order, or give one to a crystal that really has none."], "caution": "Some of these results are doubtful; see the notes after them.", "values": {"neel_temperature_K": null, "mean_field_temperature_K": null, "curie_weiss_temperature_K": -13, "model_keeps_the_order": false, "magnon_bandwidth_meV": null, "mean_spins_with_what_they_induce_μB": {"Gd": 7.0}, "chief_couplings": [{"pair": "Gd–Gd", "distance_Å": 3.64, "neighbours": 3, "spins": "opposed", "J_meV": -0.92}, {"pair": "Gd–Gd", "distance_Å": 3.86, "neighbours": 6, "spins": "parallel", "J_meV": -0.13}, {"pair": "Gd–Gd", "distance_Å": 4.18, "neighbours": 3, "spins": "opposed", "J_meV": 0.06}, {"pair": "Gd–Gd", "distance_Å": 5.31, "neighbours": 3, "spins": "opposed", "J_meV": -0.01}, {"pair": "Gd–Gd", "distance_Å": 5.69, "neighbours": 3, "spins": "opposed", "J_meV": -0.01}, {"pair": "Gd–Gd", "distance_Å": 6.56, "neighbours": 6, "spins": "opposed", "J_meV": 0.0}, {"pair": "Gd–Gd", "distance_Å": 6.69, "neighbours": 6, "spins": "parallel", "J_meV": 0.0}]}, "structure": {"cell": {"a": 3.861, "c": 19.27}, "sites": [["Gd", "6c", 0, 0, 0.2415], ["O", "6c", 0, 0, 0.1218], ["F", "6c", 0, 0, 0.3699]], "relaxed_in": "r²SCAN", "starting_structure": "a calculated one from the Materials Project"}, "ground_state": {"method": "r²SCAN", "program": "dft", "energy_above_hull_meV_per_atom": 0, "magnetic_order": "antiferromagnetic"}, "notes_on_the_results": {"notes": ["They are fitted to E = −Σ J e·e over pairs of unit vectors, so a positive J favours parallel spins. There are 7 couplings, out to 6.7 Å, which take in those of longer bonds. The fit misses the energies by 0.00 meV per spin, where those energies span 2.9 meV per spin. One of the orders lies 0.15 meV per spin below the calculated order.", "All of one atom's couplings add up to: Gd +1.88 meV. In such a sum each counts as positive where it favours this order. In the model, parallel spins lie 2.6 meV per spin above this order, with the structure held.", "Cooled in UppASD, the model ends in another collinear order, 0.15 meV per spin below this order. That gain is 14.1% of the cooled state's energy. In that state the Gd–Gd pairs at 4.18 Å that are opposed in this order have a mean cosine of +1.00, and the Gd–Gd pairs at 5.69 Å that are opposed in this order have a mean cosine of +1.00.", "In a classical Monte Carlo (UppASD) the cooled state orders at 3.5 K, against 8.5 K in mean field. Since that state isn't the collinear order that was calculated, neither of its temperatures is given as a value."]}, "run_times": {"this_property": ["r²SCAN single point, 13 runs (spin-polarised): from 7 s (6 atoms, 108 k-points) to 20 s (24 atoms, 30 k-points) on 4 vCPUs (AMD EPYC), summing to 2.7 min.", "r²SCAN single point, 3 runs (24 atoms, 36 k-points, spin-polarised): 8 to 10 s each on 16 vCPUs (AMD EPYC), summing to 26 s.", "UppASD, classical Heisenberg Monte Carlo temperature scan with the model's ground state (2 spins and 30 couplings per cell, supercells of some thousands of spins): 32 s on 16 vCPUs (AMD EPYC).", "Together these used 26 vCPU-minutes."]}}